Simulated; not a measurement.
{"formula": "La2YGe2", "space_group": "P4/mbm", "property": "electric field gradients and quadrupole couplings", "method": {"name": "r²SCAN", "program": "dft", "known_error": "In our tests on 74 crystals, none a known magnet or with a U, 83 quadrupole couplings lay typically 10% from the measured ones, but small ones can be far off, and in four salts with nearly degenerate d orbitals Fe's Mössbauer splittings were mostly 1.6 to 3 times too large."}, "notes": ["The gradients are for atoms at rest. Vzz is the tensor's principal value of largest size. A coupling is the size of eQVzz/h, for the isotope's tabulated quadrupole moment Q (Stone, IAEA, INDC(NDS)-0833, 2021).", "The gradients are those of the magnetic state, whose order, uneven filling of the orbitals or slight distortion can give a site a gradient or an asymmetry that the structure's symmetry forbids. Where it makes a site's atoms differ, the largest is given. An NQR line leaves out the hyperfine field of that order, which would split it.", "The remaining notes are on the crystal's structure and ground state.", "r²SCAN can give a metal moments that are too large, or that the real one lacks, and can choose the wrong order."], "caution": "Some of these results are doubtful; see the notes after them.", "values": {"sites": {"La": {"Vzz_1e21_V_per_m2": -15.5, "asymmetry": 0.87, "Vzz_axis": "along c", "isotope": "139La", "quadrupole_coupling_size_MHz": 77.4, "highest_NQR_line_MHz": 15.2}, "Y": {"Vzz_1e21_V_per_m2": 10.9, "asymmetry": 0.0}, "Ge": {"Vzz_1e21_V_per_m2": 3.67, "asymmetry": 0.53, "isotope": "73Ge", "quadrupole_coupling_size_MHz": 17.4, "highest_NQR_line_MHz": 2.83}}}, "structure": {"cell": {"a": 8.15, "c": 4.227}, "sites": [["La", "4g", 0.1386, 0.6386, 0], ["Y", "2b", 0, 0, 0.5], ["Ge", "4h", 0.3327, 0.8327, 0.5]], "relaxed_in": "r²SCAN", "starting_structure": "a calculated one from the Alexandria database"}, "ground_state": {"method": "r²SCAN", "program": "dft", "energy_above_hull_meV_per_atom": 39, "magnetic_order": "ferromagnetic", "kind_of_order_is_decided_in_this_method": false}, "notes_on_the_results": {"notes": ["At Y and Ge, a coarser mesh of k-points may change the gradient by up to a quarter, or by 0.04 × 10²¹ V/m² where it is small.", "Where the asymmetry is near 1, Vzz's sign and axis say little.", "The remaining notes are on the crystal's structure and ground state.", "The magnetic order is undecided, since the lowest states are too close to rank with confidence."]}, "run_times": {"this_property": ["r²SCAN single point with electric field gradients, 2 runs (10 atoms, spin-polarised): 61 s (640 k-points) and 71 s (1,372 k-points) on 16 vCPUs."]}}